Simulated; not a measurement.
{"reaction": "[NbO(OH)₃(H₂O)₂] + C₂H₈O₇P₂ ⇌ [NbO(C₂H₆O₇P₂)(OH)(H₂O)₂] + 2 H₂O", "what": "Exchange of hydroxide, oxide or water for C₂H₈O₇P₂, to give Nb(V) with 1 × 1-hydroxyethane-1,1-diphosphonate, at a net charge of 0", "ligand": {"name": "1-hydroxyethane-1,1-diphosphonate", "as_a_neutral_molecule": "C₂H₈O₇P₂", "SMILES_without_its_movable_protons,_and_with_its_donors_numbered": "[O-:1]P([O-:2])(=[O:3])C(C)([O-:7])P([O-:4])([O-:5])=[O:6]"}, "about": "An equilibrium in water at 25 °C and infinite dilution, of the sort that decides what wet etches, cleans and polishes dissolve and keep in solution. A complex here has one central atom, and is given in its lowest form found, with whatever number of bound waters that has. Ions and ligands are crossed to fill series, so many of these species would really precipitate, polymerise or react further, or form too slowly to be seen, and none of that is considered.", "series": ["Exchange of hydroxide, oxide or water for C₂H₈O₇P₂, to give M(V) with 1 × 1-hydroxyethane-1,1-diphosphonate, at a net charge of 0", "Exchange of hydroxide, oxide or water for L, with a charge of 0, to give Nb(V) with 1 × L, at a net charge of 0", "Exchange of hydroxide, oxide or water for C₂H₈O₇P₂, to give Nb(V) with n × 1-hydroxyethane-1,1-diphosphonate, at a net charge of 0", "Exchange of hydroxide, oxide or water for C₂H₈O₇P₂, to give Nb(V) with 1 × 1-hydroxyethane-1,1-diphosphonate, at a net charge of q"], "method": {"solvent": "There are two models of the water, both inside a continuum. The fuller one gives each solute 12 explicit outer waters, beyond any that are bound to its centre. The other has no outer waters. The continuum has no hydrogen bonds, and hydrates small or highly charged ions too weakly, so without outer waters a reaction that neutralises charge is often too favourable by many powers of ten.", "structures": "The learned potential OrbMol-v2, with a cheap continuum and corrections from DFT, searched the number of bound waters, the donors, the protons' places, the shape and the conformation. The lowest forms were then relaxed in B3LYP-D4 by PySCF, in C-PCM water with SMD's radii, with def2-SVP on H to F, def2-TZVP on heavier atoms (less the main groups' f functions), and diffuse functions on N, chalcogens and halogens. They were ranked by their free energy in ωB97M-V, the main method, less 8 kJ/mol for each bound water, which is our estimate of its gain from outer waters. The lowest was given outer waters, as were any close second and any likely form with one or two more bound waters, which may last only among outer ones. The lowest of those was then taken, by that method and the potential's vibrations, or by DFT's own where those were in doubt. It's used in every method. The model with no outer waters uses the form from which that cluster was begun, which needn't be its own lowest. Except under its clusters, a species is described below as it is with no outer waters.", "outer_waters": "The learned potential searched about 250 arrangements of the outer waters on that form, and B3LYP-D4 relaxed the whole of the likeliest cluster in which the solute keeps its protons and ligands. Its vibrations are from one-sided differences of DFT's forces, less the potential's estimate of their anharmonic error. A solute X has the chemical potential of X(H₂O)₁₂, less that of (H₂O)₁₂ at a twelfth of the liquid's concentration. One minimum so stands for the liquid's many arrangements. Bound waters may come off as it relaxes, which leaves more than 12 outer ones, and those further ones are subtracted at water's own chemical potential. The solute's conformation isn't searched again among the waters, so it may keep an inner hydrogen bond that they would really open. A free ligand, or an ion with only water's ligands, usually has the mean of two or three independent searches. Any CCSD(T) value with outer waters is ωB97M-V's, plus what CCSD(T) changes in the reaction without them, in which each proton is for this counted as H₃O⁺ less H₂O. There is none if a species has another form among the waters.", "free_energies": "All methods share the terms for nuclear motion: a rigid rotor with B3LYP-D4's unscaled harmonic vibrations, from differences of its forces, with Grimme's free-rotor entropy for modes under about 100 cm⁻¹. Small imaginary wavenumbers, which waters' nearly free turns often give, count as real. The terms include the spin's multiplicity and the symmetry number, which for a complex and its clusters is that of its donors on the nearest ideal polyhedron, halved if it's chiral and its ligand isn't. A linear complex has the whole molecule's, if that is larger. Other forms, conformers and orbital degeneracy aren't counted. Solutes are at 1 mol/L, and water is the pure liquid.", "stand_ins": "So it searched again, with a closed-shell element standing in for the centre, for the outer waters of [NbO(OH)₃(H₂O)₂], and for the outer waters of [NbO(C₂H₆O₇P₂)(OH)(H₂O)₂]. DFT relaxed both results with the real element, and the second was taken if it was clearly lower or a new form.", "open_forms": "Where one of the free ligand's lowest forms was closed by a hydrogen bond from an acidic OH, its open conformers were searched too, and the lowest was also given outer waters, unless it lay far higher.", "energies": "Final energies are single points by PySCF, in the def2-TZVPD basis with density fitting, in SMD's continuum of water at 25 °C, with SMD18's radii for Br and I and at least 2 Å for each metal. Elements past Kr have def2's scalar-relativistic core potentials, and there is no other relativity, no spin–orbit coupling and no counterpoise correction. The second continuum is C-PCM, with 1.2 times the van der Waals radii (1.32 Å for H, and at least 2.4 Å for metals) and no surface tensions. The values in a vacuum are on the same structures. There most ions with two or more negative charges don't bind their last electrons, which only the basis holds in.", "water": "With outer waters, a water molecule's chemical potential is the step from (H₂O)₁₂ to (H₂O)₁₃, by the means of about 16 searches of each. Without them, it's that of one molecule in the continuum, at 55.34 mol/L.", "properties": "Charges, spins and Wiberg's bond orders are of ωB97M-V's orbitals in SMD, in intrinsic atomic orbitals that are built on the free atoms' Hartree–Fock orbitals. The frontier levels are that calculation's too, where the lowest empty one is often a diffuse state, and the dipole is about the centre of mass.", "tests": "Of 464 species that were searched again with twice the starts, 13 came out over 14 kJ/mol lower with outer waters, which is 2.5 powers of ten in a constant, and 13 as much higher. The largest fall was 25 kJ/mol. Of 925 searches of outer waters on ions that had several, 1 ended over 25 kJ/mol above their middle one, or the lower of two. Such a stray is left out, but wouldn't be noticed in a complex with a ligand, which nearly always has only one. In 189 reactions with no outer waters, ωB97M-V/def2-QZVPPD was 2.9 kJ/mol from the main method on average (4.2% of their free energies' mean size). In 189 reactions with no outer waters, ωB97M-V by Psi4 was 0.9 kJ/mol from the main method on average (1.3% of their free energies' mean size).", "runs": "The runs below include those on rival forms, whose warnings needn't apply to the forms that are used."}, "doubts": ["Some of these results are doubtful; see the notes after them."], "results": [{"model": "with 12 outer waters", "equation": "[NbO(OH)₃(H₂O)₂] + C₂H₈O₇P₂ ⇌ [NbO(C₂H₆O₇P₂)(OH)(H₂O)₂] + 2 H₂O", "known_error": "We found too few measured constants of this sort to check it. As a rough guide, this is the check of our binding constants. Against 553 binding constants that were measured, or follow from measured constants, ωB97M-V's values with 12 outer waters were 2.5 powers of ten off on average (50% of their mean size), with a mean error of +1.8.", "scatter": "Independent searches of one solute's outer waters scatter by about 6 kJ/mol, which here is a standard deviation of about 1.4 in the value.", "log₁₀ K of exchange": {"ωB97M-V": 9.8, "PBE0-D3(BJ)": 10.6, "r²SCAN-D4": 7.9}, "agreement": "The 3 methods agree in sign, and span 2.7, or 28% of ωB97M-V's value. They share the structures and the model of the water, whose errors aren't in that spread."}, {"model": "with no outer waters", "equation": "[NbO(OH)₃(H₂O)₂] + C₂H₈O₇P₂ ⇌ [NbO(C₂H₆O₇P₂)(OH)(H₂O)₂] + 2 H₂O", "known_error": "We found too few measured constants of this sort to check it. As a rough guide, this is the check of our binding constants. Against 553 binding constants that were measured, or follow from measured constants, ωB97M-V's values with no outer waters were 9.3 powers of ten off on average (185% of their mean size), with a mean error of +9.3.", "log₁₀ K of exchange": {"ωB97M-V": 13.8, "PBE0-D3(BJ)": 13.8, "r²SCAN-D4": 12.4, "LC-ωPBE-D3(BJ)": 15.6}, "agreement": "The 4 methods agree in sign, and span 3.2, or 23% of ωB97M-V's value. They share the structures and the model of the water, whose errors aren't in that spread.", "in_another_continuum": {"ωB97M-V in C-PCM": 12.7}}], "free_energy's_parts_kJ_per_mol": {"ωB97M-V energy in a vacuum": -73.4, "ωB97M-V SMD solvation": -10.5, "B3LYP-D4 nuclear motion, with spin and symmetry": 5.0, "total with no outer waters": -78.9, "ωB97M-V change to the model with outer waters": 23.2, "total with 12 outer waters": -55.7}, "species": [{"species": "[NbO(OH)₃(H₂O)₂]", "spin": "singlet", "coordination_number": 6, "shape": "distorted octahedral", "opposite_each_other": ["H₂O and O", "H₂O and OH"], "bonds_to_the_centre": [{"donor": "O", "B3LYP-D4_lengths_Å": [1.738], "ωB97M-V_bond_orders": [1.81]}, {"donor": "OH", "B3LYP-D4_lengths_Å": [1.953, 1.971, 1.981], "ωB97M-V_bond_orders": [0.82, 0.78, 0.74]}, {"donor": "H₂O", "B3LYP-D4_lengths_Å": [2.306, 2.452], "ωB97M-V_bond_orders": [0.26, 0.17]}], "ωB97M-V_charges_e": {"Nb": 1.81, "OH, on average": -0.46, "O": -0.71, "H₂O, on average": 0.14}, "most_positive_proton": {"on": "O", "ωB97M-V_charge_e": 0.436, "B3LYP-D4_bond_length_Å": 0.971}, "ωB97M-V_levels_eV": {"highest filled": -10.739, "lowest empty": 0.61}, "ωB97M-V_dipole_D": 14.26, "ωB97M-V_SMD_solvation_energy_kJ_per_mol": -180.0, "B3LYP-D4_zero_point_energy_kJ_per_mol": 235.9, "symmetry_number": 1, "searched": {"relaxations by the learned potential": 264, "constitutions ranked by DFT": 18, "forms that DFT began to relax": 6}, "other_forms": [{"form": "[NbO(OH)₃(H₂O)]", "spin": "singlet", "shape": "trigonal bipyramidal", "donors": {"O": 1, "OH": 3, "H₂O": 1}, "free_energy_above_it_with_no_outer_waters_kJ_per_mol": {"ωB97M-V": -0.7, "PBE0-D3(BJ)": -6.0, "r²SCAN-D4": 1.4, "LC-ωPBE-D3(BJ)": -3.2}}, {"form": "[NbO(OH)₃]", "spin": "singlet", "shape": "tetrahedral", "donors": {"OH": 3, "O": 1}, "free_energy_above_it_with_no_outer_waters_kJ_per_mol": {"ωB97M-V": -1.9, "PBE0-D3(BJ)": -12.2, "r²SCAN-D4": 1.2, "LC-ωPBE-D3(BJ)": -9.0}}], "forms_compared_with_outer_waters": {"about": "Each is from its own search, and as DFT left it. Their free energies are by ωB97M-V and the learned potential's vibrations, and are unsure by about 10 kJ/mol. ", "forms": [{"form": "[NbO(OH)₃(H₂O)₂]", "spin": "singlet", "shape": "octahedral", "donors": {"OH": 3, "O": 1, "H₂O": 2}, "free_energy_kJ_per_mol": 0}, {"form": "[NbO(OH)₃(H₂O)]", "spin": "singlet", "shape": "trigonal bipyramidal", "donors": {"OH": 3, "O": 1, "H₂O": 1}, "free_energy_kJ_per_mol": 29}]}, "its_clusters_with_outer_waters": [{"hydrogen_bonds_given_to_the_outer_waters": 7, "hydrogen_bonds_taken_from_them": 5, "ωB97M-V_charge_on_them_e": 0.13, "B3LYP-D4_bonds_to_the_centre_Å": {"O": [1.759], "OH": [1.932, 1.984, 1.989], "H₂O": [2.206, 2.498]}, "ωB97M-V_chemical_potential_less_that_with_no_outer_waters_kJ_per_mol": -8.4}, {"hydrogen_bonds_given_to_the_outer_waters": 7, "hydrogen_bonds_taken_from_them": 6, "ωB97M-V_charge_on_them_e": 0.07, "B3LYP-D4_bonds_to_the_centre_Å": {"O": [1.76], "OH": [1.939, 1.961, 2.013], "H₂O": [2.227, 2.421]}, "ωB97M-V_chemical_potential_less_that_with_no_outer_waters_kJ_per_mol": 0.2}]}, {"species": "C₂H₈O₇P₂", "spin": "singlet", "the_ligands'_movable_protons_are_on": {"phosphoryl O": 4, "alcohol O": 1}, "conformation": "closed by a hydrogen bond from an acidic OH to another of its oxygens", "most_positive_proton": {"on": "O", "ωB97M-V_charge_e": 0.451, "B3LYP-D4_bond_length_Å": 0.976}, "ωB97M-V_most_negative_donor's_charge_e": -1.05, "ωB97M-V_levels_eV": {"highest filled": -10.23, "lowest empty": 0.71}, "ωB97M-V_dipole_D": 6.48, "ωB97M-V_SMD_solvation_energy_kJ_per_mol": -87.7, "B3LYP-D4_zero_point_energy_kJ_per_mol": 336.8, "symmetry_number": 1, "searched": {"relaxations by the learned potential": 528, "constitutions ranked by DFT": 3, "forms that DFT began to relax": 8}, "other_forms": [{"form": "C₂H₈O₇P₂", "spin": "singlet", "the_ligands'_movable_protons_are_on": {"phosphoryl O": 4, "alcohol O": 1}, "free_energy_above_it_with_no_outer_waters_kJ_per_mol": {"ωB97M-V": 6.8, "PBE0-D3(BJ)": 8.3, "r²SCAN-D4": 8.7, "LC-ωPBE-D3(BJ)": 6.3}}], "its_clusters_with_outer_waters": [{"hydrogen_bonds_given_to_the_outer_waters": 4, "hydrogen_bonds_taken_from_them": 5, "ωB97M-V_charge_on_them_e": 0.27, "ωB97M-V_chemical_potential_less_that_with_no_outer_waters_kJ_per_mol": -46.1}, {"hydrogen_bonds_given_to_the_outer_waters": 4, "hydrogen_bonds_taken_from_them": 6, "ωB97M-V_charge_on_them_e": 0.22, "ωB97M-V_chemical_potential_less_that_with_no_outer_waters_kJ_per_mol": -39.7}, {"hydrogen_bonds_given_to_the_outer_waters": 5, "hydrogen_bonds_taken_from_them": 7, "ωB97M-V_charge_on_them_e": 0.28, "ωB97M-V_chemical_potential_less_that_with_no_outer_waters_kJ_per_mol": -45.6}]}, {"species": "[NbO(C₂H₆O₇P₂)(OH)(H₂O)₂]", "spin": "singlet", "coordination_number": 6, "shape": "distorted octahedral", "opposite_each_other": ["H₂O and O", "H₂O and phosphoryl O of C₂H₆O₇P₂", "OH and phosphoryl O of C₂H₆O₇P₂"], "bonds_to_the_centre": [{"donor": "phosphoryl O of C₂H₆O₇P₂", "B3LYP-D4_lengths_Å": [2.001, 2.08], "ωB97M-V_bond_orders": [0.63, 0.49]}, {"donor": "O", "B3LYP-D4_lengths_Å": [1.723], "ωB97M-V_bond_orders": [1.89]}, {"donor": "OH", "B3LYP-D4_lengths_Å": [1.918], "ωB97M-V_bond_orders": [0.95]}, {"donor": "H₂O", "B3LYP-D4_lengths_Å": [2.198, 2.402], "ωB97M-V_bond_orders": [0.34, 0.19]}], "ωB97M-V_charges_e": {"Nb": 1.83, "C₂H₆O₇P₂": -1.14, "H₂O, on average": 0.15, "OH": -0.35, "O": -0.63}, "the_ligands'_movable_protons_are_on": {"phosphoryl O": 2, "alcohol O": 1}, "most_positive_proton": {"on": "O", "ωB97M-V_charge_e": 0.455, "B3LYP-D4_bond_length_Å": 0.973}, "ωB97M-V_levels_eV": {"highest filled": -10.154, "lowest empty": 0.187}, "ωB97M-V_dipole_D": 13.27, "ωB97M-V_SMD_solvation_energy_kJ_per_mol": -216.6, "B3LYP-D4_zero_point_energy_kJ_per_mol": 458.0, "symmetry_number": 0.5, "searched": {"relaxations by the learned potential": 924, "constitutions ranked by DFT": 96, "forms that DFT began to relax": 20}, "other_forms": [{"form": "[Nb(C₂H₆O₇P₂)(OH)₃(H₂O)]", "spin": "singlet", "shape": "octahedral", "donors": {"phosphoryl O of C₂H₆O₇P₂": 2, "H₂O": 1, "OH": 3}, "the_ligands'_movable_protons_are_on": {"phosphoryl O": 2, "alcohol O": 1}, "free_energy_above_it_with_no_outer_waters_kJ_per_mol": {"ωB97M-V": 12.4, "PBE0-D3(BJ)": 9.9, "r²SCAN-D4": 3.8, "LC-ωPBE-D3(BJ)": 12.3}}, {"form": "[NbO(C₂H₆O₇P₂)(OH)(H₂O)]", "spin": "singlet", "shape": "octahedral", "donors": {"phosphoryl O of C₂H₆O₇P₂": 2, "alcohol OH of C₂H₆O₇P₂": 1, "OH": 1, "H₂O": 1, "O": 1}, "the_ligands'_movable_protons_are_on": {"phosphoryl O": 2, "alcohol O, bound to the centre": 1}, "free_energy_above_it_with_no_outer_waters_kJ_per_mol": {"ωB97M-V": 9.5, "PBE0-D3(BJ)": 6.1, "r²SCAN-D4": 9.8, "LC-ωPBE-D3(BJ)": 5.8}}], "B3LYP-D4_harmonic_wavenumbers_cm⁻¹": "44 68 88 107 119 136 150 159 170 176 192 199 204 207 216 226 240 247 259 268 276 282 287 302 307 332 344 357 401 417 418 435 447 464 508 523 537 552 571 617 644 647 728 787 827 866 889 922 937 962 978 1030 1081 1093 1113 1131 1180 1234 1304 1384 1434 1442 1569 1618 3044 3132 3152 3467 3532 3720 3728 3751 3782 3797 3804", "B3LYP-D4_atoms_Å": "Nb 0.000 0.000 0.000; O 0.456 -0.304 -1.925; P -0.080 -0.579 -3.358; O 0.867 -1.300 -4.236; O -0.471 0.828 -3.999; C -1.682 -1.479 -3.110; C -2.433 -1.645 -4.433; O -1.397 -2.731 -2.490; P -2.670 -0.511 -1.897; O -1.909 -0.605 -0.563; O -2.861 0.879 -2.413; O -4.076 -1.218 -1.724; H -1.807 -2.206 -5.145; H -2.681 -0.672 -4.878; H -3.362 -2.206 -4.263; O -1.088 0.599 1.813; O 1.452 1.193 0.381; O -1.071 2.046 -0.658; O 0.576 -1.431 0.768; H -1.258 1.233 -3.570; H -1.050 -3.343 -3.160; H -4.066 -2.092 -1.293; H -1.499 1.481 1.821; H -0.652 0.476 2.674; H 1.479 2.129 0.121; H -1.782 1.893 -1.322; H -0.503 2.742 -1.023", "forms_compared_with_outer_waters": {"about": "Each is from its own search, and as DFT left it. Their free energies are by ωB97M-V and the learned potential's vibrations, and are unsure by about 10 kJ/mol. ", "forms": [{"form": "[NbO(C₂H₆O₇P₂)(OH)(H₂O)₂]", "spin": "singlet", "shape": "octahedral", "donors": {"phosphoryl O of C₂H₆O₇P₂": 2, "H₂O": 2, "OH": 1, "O": 1}, "the_ligands'_movable_protons_are_on": {"phosphoryl O": 2, "alcohol O": 1}, "free_energy_kJ_per_mol": 0}, {"form": "[Nb(C₂H₆O₇P₂)(OH)₃(H₂O)]", "spin": "singlet", "shape": "octahedral", "donors": {"phosphoryl O of C₂H₆O₇P₂": 2, "H₂O": 1, "OH": 3}, "the_ligands'_movable_protons_are_on": {"phosphoryl O": 2, "alcohol O": 1}, "free_energy_kJ_per_mol": 15}]}, "its_clusters_with_outer_waters": [{"hydrogen_bonds_given_to_the_outer_waters": 5, "hydrogen_bonds_taken_from_them": 7, "ωB97M-V_charge_on_them_e": 0.23, "B3LYP-D4_bonds_to_the_centre_Å": {"phosphoryl O of C₂H₆O₇P₂": [2.027, 2.058], "O": [1.736], "OH": [1.919], "H₂O": [2.15, 2.368]}, "ωB97M-V_chemical_potential_less_that_with_no_outer_waters_kJ_per_mol": -42.8}], "the_first_cluster's_B3LYP-D4_atoms_Å": "Nb 0.000 0.000 0.000; O 0.352 0.177 -1.988; P -0.261 0.053 -3.401; O 0.718 -0.359 -4.449; O -0.900 1.461 -3.787; C -1.691 -1.112 -3.245; C -2.502 -1.177 -4.543; O -1.187 -2.389 -2.866; P -2.717 -0.469 -1.850; O -1.846 -0.691 -0.591; O -3.003 0.980 -2.137; O -4.003 -1.326 -1.725; H -1.860 -1.496 -5.376; H -2.939 -0.200 -4.794; H -3.315 -1.908 -4.425; O -0.925 0.036 1.940; O 1.355 1.270 0.484; O -1.298 1.975 -0.158; O 0.810 -1.489 0.377; H -1.718 1.627 -3.246; H -0.636 -2.765 -3.601; H -4.008 -2.128 -1.006; H -1.398 0.855 2.166; H -0.299 -0.228 2.758; H 1.237 2.247 0.347; H -1.961 1.930 -0.879; H -0.759 2.793 -0.262; O -3.995 -3.177 -0.085; H -3.639 -2.797 0.754; H -3.248 -3.743 -0.426; O 2.001 4.772 -2.204; H 1.684 4.296 -3.019; H 1.842 5.712 -2.381; O 1.143 3.435 -4.391; H 0.352 2.910 -4.164; H 1.807 2.750 -4.646; O 2.843 0.461 2.670; H 3.224 1.230 3.120; H 2.391 0.825 1.872; O 0.828 -3.313 3.802; H 0.344 -3.751 4.519; H 0.358 -3.577 2.975; O -0.487 -3.712 1.378; H -1.309 -3.271 1.692; H 0.030 -2.975 0.982; O 0.550 -3.108 -4.834; H 0.761 -2.150 -4.894; H 0.134 -3.329 -5.681; O 0.679 3.825 -0.073; H 0.680 4.506 0.616; H 1.154 4.219 -0.858; O 2.831 1.323 -4.995; H 2.121 0.656 -4.845; H 3.057 1.243 -5.934; O -2.712 -2.197 2.143; H -2.223 -1.350 2.083; H -3.047 -2.247 3.051; O 0.600 -0.592 3.812; H 0.691 -1.580 3.838; H 1.473 -0.244 3.495; O -1.796 -4.416 -1.029; H -1.564 -3.690 -1.648; H -1.244 -4.257 -0.230"}], "notes_on_the_results": {"doubts": ["[NbO(C₂H₆O₇P₂)(OH)(H₂O)₂]: Other clusters with outer waters were dropped as DFT relaxed them (in 1 attempt, a hydroxide or hydronium ion split off), so any that lasted may be untypical."]}, "run_times": ["a search by a learned potential (OrbMol-v2, with a cheap continuum), with single points by B3LYP-D4 in C-PCM water in PySCF, 2 runs (3 to 17 atoms): 18 to 141 s each on 8 vCPUs (AMD EPYC).", "relaxation of the likeliest forms by B3LYP-D4 in C-PCM water, in PySCF, 3 runs (14 to 19 atoms): 191 to 489 s each on 8 vCPUs (AMD EPYC, Intel Xeon).", "a search by a learned potential (OrbMol-v2, with a cheap continuum), with single points and forces by B3LYP-D4 in C-PCM water in PySCF (17 atoms): 160 s on 8 vCPUs (Intel Xeon).", "relaxation of the likeliest forms by B3LYP-D4 in C-PCM water, in PySCF (3 atoms): 17 s on 4 vCPUs (AMD EPYC).", "vibrations by B3LYP-D4 in C-PCM water, in PySCF, 3 runs (3 to 11 atoms): 5 to 225 s each on 4 vCPUs (AMD EPYC).", "def2-TZVPD single points in PySCF, in four functionals in SMD water, and in ωB97M-V also in C-PCM and a vacuum, 9 runs (3 to 19 atoms): 11 to 693 s each on 4 vCPUs (AMD EPYC).", "vibrations by B3LYP-D4 in C-PCM water, in PySCF, 6 runs (14 to 27 atoms): 190 to 1,764 s each on 16 vCPUs (AMD EPYC, Intel Xeon).", "a search for forms with more bound waters by a learned potential (OrbMol-v2, with a cheap continuum), with single points by B3LYP-D4 in C-PCM water in PySCF, 2 runs (17 to 30 atoms): 50 to 121 s each on 8 vCPUs (AMD EPYC).", "a search of outer waters by a learned potential (OrbMol-v2, with a cheap continuum), 12 runs (44 to 63 atoms): 322 to 1,578 s each on 32 vCPUs (AMD EPYC, Intel Xeon).", "relaxation with outer waters by B3LYP-D4 in C-PCM water, in PySCF, 14 runs (44 to 55 atoms): 398 to 1,544 s each on 16 vCPUs (AMD EPYC, Intel Xeon).", "a search of outer waters by a learned potential (OrbMol-v2, with a cheap continuum), with a closed-shell stand-in for the centre, 6 runs (44 to 63 atoms): 892 to 1,833 s each on 32 vCPUs (AMD EPYC, Intel Xeon).", "def2-TZVPD single points in PySCF, in three functionals in SMD water, 4 runs (44 to 50 atoms): 698 to 1,120 s each on 16 vCPUs (AMD EPYC, Intel Xeon).", "vibrations with outer waters by B3LYP-D4 in C-PCM water, in PySCF, 17 runs (50 to 63 atoms): 1,294 to 5,402 s each on 32 vCPUs (AMD EPYC, Intel Xeon).", "a search by a learned potential (OrbMol-v2, with a cheap continuum), with single points by B3LYP-D4 in C-PCM water in PySCF, 2 runs (19 to 33 atoms): 160 to 941 s each on 16 vCPUs (AMD EPYC).", "a search by a learned potential (OrbMol-v2, with a cheap continuum), with single points and forces by B3LYP-D4 in C-PCM water in PySCF, 3 runs (19 to 33 atoms): 192 to 1,131 s each on 16 vCPUs (AMD EPYC).", "def2-TZVPD single points in PySCF, in three functionals in SMD water, 8 runs (55 to 63 atoms): 689 to 1,626 s each on 32 vCPUs (AMD EPYC, Intel Xeon).", "relaxation of the likeliest forms by B3LYP-D4 in C-PCM water, in PySCF, 3 runs (27 to 30 atoms): 805 to 1,011 s each on 16 vCPUs (AMD EPYC, Intel Xeon).", "def2-TZVPD single points in PySCF, in four functionals in SMD water, and in ωB97M-V also in C-PCM and a vacuum, 10 runs (24 to 30 atoms): 967 to 2,326 s each on 8 vCPUs (AMD EPYC, Intel Xeon).", "relaxation with outer waters by B3LYP-D4 in C-PCM water, in PySCF, 4 runs (63 atoms): 1,188 to 1,939 s each on 32 vCPUs (AMD EPYC)."]}